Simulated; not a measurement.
{"formula": "Y2Mg3Rh2", "space_group": "C2/m", "property": "Bader charges", "method": {"name": "r²SCAN, with Bader's analysis of the density", "program": "our DFT code", "known_error": "In our tests on over 100 crystals, our DFT code's and VASP's mean charges of an element differed by 0.01 e in the median, and by about 0.3 e at most, in perchlorates, where our DFT code's match a calculation with all the electrons."}, "notes": ["Sites are numbered by element in the order of the structure's list, and are given only where an element's atoms differ by 0.05 e or more.", "A Bader charge is not an oxidation state: in a salt it's usually smaller, and in an alloy it also counts how the atoms share the space.", "Our own script averages the atoms' charges, and gives any maximum of the density on a bond between two like atoms of a non-metal or metalloid to those atoms.", "Electrons between the atoms, as in an electride, count as an atom's unless the density has a maximum there."], "structure": {"cell": {"a": 10.138, "b": 4.159, "c": 7.174, "beta": 97.54}, "sites": [["Y", "4i", 0.3743, 0, 0.6302], ["Mg", "2a", 0, 0, 0], ["Mg", "4i", 0.314, 0, 0.1361], ["Rh", "4i", 0.0928, 0, 0.657]], "relaxed_in": "r²SCAN", "starting_structure": "a calculated one from the Alexandria database"}, "values": {"mean_charges_e": {"Y": 1.55, "Mg": 1.07, "Rh": -3.15}, "charges_of_unlike_sites_e": {"Mg1": 0.93, "Mg2": 1.14}, "mean_basin_volumes_Å3": {"Y": 17.2, "Mg": 11.5, "Rh": 40.6}}, "ground_state": {"method": "r²SCAN", "program": "our DFT code", "energy_above_hull_meV_per_atom": 52, "magnetic_order": "none"}, "run_times": {"this_property": ["Our DFT code, r²SCAN single point with Bader charges (7 atoms, 576 k-points): 31 s on 4 vCPUs (Intel Xeon)."]}}